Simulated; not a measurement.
{"formula": "AuSbAs", "space_group": "P2_13", "property": "relaxed structure and formation energy", "method": {"name": "r²SCAN", "program": "our DFT code", "known_error": "On compounds other than oxides and halides in our tests, it missed measured formation enthalpies by 0.06 eV per atom and volumes by 1.6% on average. Its competing phases and elements may have used any of our builds. Put on one zero, their energies agreed within 0.13 meV per atom in nine of ten, but about one magnetic run in fifty ended in another state."}, "notes": ["A learned potential took the relaxation's first steps, and DFT finished it. No distortion of lower symmetry was looked for, except any that an order of spins or orbitals brings, so the crystal may be unstable against one.", "The values with spin–orbit coupling rest on a further run, with no atom moved. All the others leave it out. In our tests on six compounds, our DFT code and VASP differed by 0.01 eV per atom on average in the coupling's effect on the formation energy.", "The hull is built from a list of measured and predicted phases of these elements, in the same method. Most of those were relaxed by a learned potential and then loosely by DFT, which in a few left the potential's cell as it was.", "In our tests the cohesive energies of 22 transition metals missed by 0.4 eV per atom on average, and a compound carries its elements' errors in proportion.", "The states at the Fermi level are averaged over about 0.1 eV.", "The formation energy is relative to fcc Au, rhombohedral Sb and black As (not its usual form).", "Our list of phases has no other structure of this formula, so none was compared."], "structure": {"cell": {"a": 6.493}, "sites": [["Au", "4a", 0.0105, 0.0105, 0.0105], ["Sb", "4a", 0.3808, 0.3808, 0.3808], ["As", "4a", 0.6179, 0.6179, 0.6179]], "relaxed_in": "r²SCAN", "before_relaxation": {"source": "a calculated one from the Alexandria database", "space_group": "P2_13", "cell": {"a": 6.553}, "sites": [["Au", "4a", 0.0112, 0.0112, 0.0112], ["Sb", "4a", 0.3805, 0.3805, 0.3805], ["As", "4a", 0.6177, 0.6177, 0.6177]]}}, "values": {"formation_energy_eV_per_atom": -0.023, "energy_above_hull_meV_per_atom": 27, "cohesive_energy_eV_per_atom": 2.97, "band_gap_eV": 0.0, "states_at_fermi_level_per_eV_per_atom": 0.47, "unenhanced_sommerfeld_coefficient_mJ_per_K2_per_mol_of_atoms": 1.11, "density_g_per_cm3": 9.55, "volume_Å3_per_atom": 22.81, "magnetic_order": "none", "formation_energy_with_spin_orbit_eV_per_atom": -0.039, "band_gap_with_spin_orbit_eV": 0.0, "states_at_fermi_level_with_spin_orbit_per_eV_per_atom": 0.47, "dimensions_of_bonding": 3, "is_polar": false, "nearest_neighbours_Å": {"Au–As": 2.65, "Sb–As": 2.67}, "neighbours": {"Au": "3 As at 2.65 Å and 3 Sb at 2.77 Å", "Sb": "1 As at 2.67 Å and 3 Au at 2.77 Å [6 more As at 3.66 to 3.68 Å]", "As": "3 Au at 2.65 Å and 1 Sb at 2.67 Å"}, "shortest_distances_of_other_pairs_Å": {"Sb–Sb": 3.98}, "lowest_mixture_of_other_formulas": [{"formula": "AuSb2", "space_group": "Pa-3", "share_of_atoms": 0.5, "formation_energy_eV_per_atom": -0.059, "structure_is_from": "the Materials Project"}, {"formula": "Au2As3", "space_group": "C2/m", "share_of_atoms": 0.417, "formation_energy_eV_per_atom": -0.048, "structure_is_by_analogy": true}, {"formula": "As", "share_of_atoms": 0.083}], "energy_above_that_mixture_meV_per_atom": 27}, "notes_on_the_results": {"notes": ["Through its 3 As, Au shares corners with 6 Au (Au–As–Au 116°). That count leaves out Sb.", "The relaxed crystal is itself among the listed phases, one from Alexandria.", "No lower state came from starting with parallel spins."]}, "run_times": {"relaxation_and_ground_state": ["The learned potential PET-MAD, first guess at the structure, which DFT may not use (12 atoms): 13 s on 4 vCPUs (AMD EPYC).", "Our DFT code, r²SCAN single point, 5 runs (12 atoms): from 12 s (32 k-points, spin-polarised) to 26 s (128 k-points, spin-polarised, light settings) on 4 vCPUs, summing to 86 s.", "Our DFT code, r²SCAN relaxation (12 atoms, 128 k-points, 5 steps): 32 s on 4 vCPUs (Intel Xeon 6975P-C).", "Our DFT code, r²SCAN single point with band energies (12 atoms, 250 k-points, bands at 58 k-points): 23 s on 4 vCPUs (AMD EPYC 9R45).", "Our DFT code, r²SCAN single point with density of states (12 atoms, 5×5×5 k-mesh, 10×10×10 k-mesh for the density of states): 75 s on 4 vCPUs (AMD EPYC 7R43).", "Our DFT code, r²SCAN+SOC single point with density of states (12 atoms, 5×5×5 k-mesh, 10×10×10 k-mesh for the density of states): 2.2 min on 4 vCPUs (Intel Xeon 6975P-C).", "Together these used 24 vCPU-minutes."]}}